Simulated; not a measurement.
{"formula": "Co2WGa", "space_group": "P4/mmm", "property": "altermagnetism and spin splitting", "method": {"name": "r²SCAN", "program": "dft", "known_error": "Its classing of a given order agreed with a second analysis for all 137 antiferromagnets in our tests, so it is as sure as the calculated order and structure."}, "notes": ["In the calculated order, spins are opposed in all of the Co–Co pairs at 2.76 Å and in none at 3.10 Å. The real crystal's pattern can be another.", "The values leave out spin–orbit coupling.", "The remaining notes are on the crystal's structure and ground state.", "r²SCAN puts the magnetic metals Cr, Fe and Co too low in energy beside many of their compounds, so one that has been made can seem unstable, most of all where that element is among its competing phases.", "r²SCAN can give a metal moments that are too large, or that the real one lacks, and can choose the wrong order."], "structure": {"cell": {"a": 2.757, "c": 6.59}, "sites": [["Co", "2g", 0, 0, 0.2646], ["W", "1c", 0.5, 0.5, 0], ["Ga", "1d", 0.5, 0.5, 0.5]], "relaxed_in": "r²SCAN", "starting_structure": "a calculated one from the Alexandria database"}, "values": {"is_altermagnet": false, "largest_spin_moment_within_a_sphere_μB": 1.25}, "ground_state": {"method": "r²SCAN", "program": "dft", "energy_above_hull_meV_per_atom": 47, "magnetic_order": "antiferromagnetic"}, "notes_on_the_results": {"notes": ["It isn't an altermagnet, since a translation takes one spin's atoms to the other's, which makes the two spins' bands the same at every k-point. None of the orders that were searched is one."]}}